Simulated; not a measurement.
{"formula": "Cd2Sn2SbP3", "space_group": "C2", "property": "piezoelectric response", "method": {"name": "r²SCAN+rVV10, from the Berry phases and stresses of strained cells, the Born charges and the vibrations at Γ, at 0 K, with the response to a field in r²SCAN", "program": "our DFT code", "known_error": "In our tests of r²SCAN on three crystals like wurtzite, d₃₃ was 2 to 20% from the measured one, and a soft crystal's coefficients, or those whose electrons' and atoms' parts largely cancel, can be much further off."}, "notes": ["The coefficients are the independent ones of one domain, in Voigt's notation, with x along a and y in the plane of a and b. e is for a held strain, and d for a free crystal.", "The remaining notes are on the crystal's structure and ground state.", "The ground state's two gaps alone don't show whether spin–orbit coupling has inverted the bands."], "caution": "Some of these results are doubtful; see the notes after them.", "structure": {"cell": {"a": 13.273, "b": 6.029, "c": 6.097, "beta": 116.65}, "sites": [["Cd", "4c", 0.1358, 0, 0.8632], ["Sn", "4c", 0.1286, 0.5332, 0.3909], ["Sb", "2a", 0, 0.2603, 0], ["P", "2b", 0, 0.7672, 0.5], ["P", "4c", 0.2505, 0.2739, 0.7393]], "relaxed_in": "r²SCAN+rVV10", "starting_structure": "a calculated one from the Open Quantum Materials Database"}, "values": {"largest_longitudinal_e_C_per_m2": 0.06, "largest_longitudinal_d_pC_per_N": 1.1, "largest_shear_d_pC_per_N": 2.5, "size_of_hydrostatic_d_pC_per_N": 0.2, "largest_longitudinal_g_mV_m_per_N": 8.0, "largest_thickness_coupling_k2_percent": 0.0, "largest_shear_thickness_coupling_k2_percent": 0.1, "largest_clamped_film_e31f_C_per_m2": 0.1, "largest_harvesting_figure_GPa": 0.1, "e_C_per_m2": {"e14": 0.04, "e16": 0.03, "e21": 0.06, "e22": 0.05, "e23": -0.07, "e25": -0.02, "e34": -0.03, "e36": -0.05}, "d_pC_per_N": {"d14": 1.1, "d16": 0.7, "d21": 0.6, "d22": 1.1, "d23": -1.5, "d25": 0.0, "d34": -0.9, "d36": -1.4}, "elastic_constants_GPa": {"C11": 97.6, "C12": 48.4, "C13": 36.1, "C22": 82.4, "C23": 48.1, "C33": 97.4, "C44": 36.0, "C55": 24.5, "C66": 37.4, "C15": -10.9, "C25": 0.5, "C35": 8.5, "C46": 0.1}}, "ground_state": {"method": "r²SCAN+rVV10", "program": "our DFT code", "energy_above_hull_meV_per_atom": 25, "magnetic_order": "none"}, "repeats": [{"of": "piezoelectricity", "report": ["Piezoelectricity: no result. In r²SCAN+rVV10 the least direct gap is only 0.46 eV, and under 1 eV VASP's response needs more k-points than we give it time for."]}], "notes_on_the_results": {"notes": ["The longitudinal e is largest in size along (x, y, z) = (−0.66, 0.74, 0.09), at +0.06 C/m². Of that, −0.67 comes from the electrons with the atoms held, and +0.73 from the atoms' shifts.", "A plate's most nearly longitudinal thickness vibration has a coupling k² of under 0.1%, however the plate is cut. A shear thickness vibration's k² is up to 0.1%, with the normal along (x, y, z) = (−0.39, 0.70, 0.60). Its motion is along (x, y, z) = (0.85, 0.09, 0.51), with an e of 0.07 C/m² in size and a stiffness at zero field of 37.0 GPa. The static permittivity along that normal is 15.0.", "In a film that its substrate holds in the plane, the transverse coefficient e₃₁,f, which is the charge on its faces for a stretch in the plane, is up to 0.10 C/m² in size, with the film's normal along b. With that normal, e₃₁,f is −0.10 C/m² for a stretch along (x, y, z) = (0.14, 0.00, 0.99), against +0.03 for one across that. Of the −0.10, +0.62 comes from the electrons with the atoms held, and −0.72 from the atoms' shifts. The harvesting figure e₃₁,f²/ε is up to 0.1 GPa, with the normal along b, where the film's relative permittivity is 15.1.", "In size, the largest longitudinal d is 1.1 pC/N, along b. The largest voltage coefficient g of a plate with electrodes on its faces, which is d over the free crystal's permittivity, both along its normal, is 8.0 mV m/N, along b. The largest shear coefficient of any cut is 2.5 pC/N in size, with the field along (x, y, z) = (−0.30, 0.78, 0.55), and the shear in a plane that contains the field. The hydrostatic coefficient, which is the polarisation that an equal pressure on all sides gives, is 0.2 pC/N in size. For a field along the polar axis, in whichever sense gives the larger result, the least of the three principal strain coefficients is −1.1 pC/N.", "No total e here reaches 0.1 C/m², and two programs' values can differ by 0.02 C/m², so e and the figures that follow from it are rough.", "Spin–orbit coupling may invert the bands, and these values, which leave it out, could then be far off.", "The remaining notes are on the crystal's structure and ground state.", "In r²SCAN+rVV10, a gap as narrow as this crystal's is often half the real one, or less."]}, "run_times": {"this_property": ["Our DFT code, r²SCAN+rVV10 finite-difference Γ-point phonons with their ground state (8 atoms, 200 k-points): 3.0 min on 16 vCPUs (AMD EPYC).", "Our DFT code, r²SCAN DFPT permittivity and Born charges with their ground state (8 atoms, 200 k-points, further k-points of its own for the field's response): 3.2 min on 16 vCPUs (AMD EPYC).", "Our DFT code, r²SCAN+rVV10 single point with Berry-phase polarisation, 9 runs (8 atoms, 8×8×8 k-mesh): 39 to 71 s each on 16 vCPUs (AMD EPYC), summing to 7.8 min.", "Together these used 3.7 vCPU-hours."]}}